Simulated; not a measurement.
{"material": "amorphous Fe₆₆B₁₈Zr₁₆", "nominal_atomic_percent": {"B": 18.0, "Fe": 66.0, "Zr": 16.0}, "how_its_cells_were_made": "The learned potential PET-OMat-S 1.0 cooled 4 melts of about 100 atoms (starting temperature 2900 to 3500 K) at 79 to 97 K/ps, with its pressure corrected to DFT's, to 45% of their starting temperature, and then to 300 K in a few ps. VASP, in r²SCAN at one k-point, with collinear spin from a ferromagnetic start, then relaxed each glass's atoms and volume at 0 K. So fast a quench leaves more disorder than a real glass has, and the composition may really crystallise or unmix.", "cell": "Number 3 of 4. One cell's values scatter about the glass's.", "atoms_in_the_cell": {"B": 18, "Fe": 66, "Zr": 16}, "structure": {"method": "A learned potential's quench, relaxed in r²SCAN by VASP.", "cubic_cell_side_angstrom": 10.736, "positions_angstrom": {"B": [[0.67, 2.7, 2.69], [9.04, 8.78, 4.18], [2.22, 4.86, 7.54], [7.11, 10.45, 1.99], [8.99, 7.07, 4.55], [5.06, 2.12, 9.75], [1.62, 1.31, 5.86], [8.27, 1.45, 5.51], [5.39, 5.54, 9.93], [7.46, 8.89, 7.51], [5.88, 4.37, 4.3], [7.87, 0.26, 9.65], [7.69, 4.79, 7.77], [5.6, 2.93, 5.31], [3.84, 3.73, 1.55], [0.82, 10.2, 0.27], [8.25, 7.69, 10.18], [1.23, 6.92, 2.69]], "Fe": [[6.56, 9.31, 9.44], [7.41, 2.77, 6.98], [7.76, 5.3, 10.11], [3.87, 3.97, 5.0], [0.42, 6.21, 4.44], [9.18, 3.86, 8.62], [1.09, 1.11, 3.91], [6.37, 1.15, 8.49], [6.02, 0.96, 5.68], [9.89, 2.44, 1.32], [8.01, 9.46, 0.49], [4.76, 6.25, 4.88], [0.32, 5.27, 6.64], [7.08, 6.12, 3.84], [2.84, 9.73, 0.27], [1.99, 9.98, 5.5], [3.63, 1.55, 4.93], [8.97, 9.31, 8.77], [9.99, 4.54, 0.14], [2.46, 5.76, 5.69], [8.61, 5.69, 6.21], [7.63, 1.67, 2.16], [4.75, 2.59, 7.31], [7.34, 8.68, 2.81], [1.15, 8.7, 1.71], [1.92, 6.63, 8.28], [9.2, 8.07, 6.44], [6.22, 3.89, 8.87], [4.13, 1.65, 1.0], [0.02, 2.41, 9.74], [7.73, 0.01, 6.98], [6.24, 4.76, 6.26], [9.77, 0.42, 10.51], [2.65, 7.73, 4.12], [4.51, 10.64, 9.48], [7.78, 0.06, 4.12], [6.36, 0.82, 0.31], [2.76, 2.64, 2.88], [9.33, 4.79, 4.23], [0.38, 8.56, 4.03], [2.35, 3.02, 6.85], [3.36, 7.64, 1.72], [9.21, 1.22, 8.29], [0.86, 4.41, 8.97], [1.26, 1.14, 1.37], [0.25, 4.7, 2.42], [3.41, 0.45, 7.13], [1.3, 3.69, 4.55], [4.28, 5.41, 7.41], [5.34, 2.68, 3.04], [5.71, 3.69, 0.51], [5.09, 5.17, 2.66], [1.7, 3.55, 0.85], [3.91, 5.59, 0.72], [5.56, 0.25, 3.21], [5.48, 9.71, 7.38], [7.55, 3.11, 4.51], [0.89, 7.75, 6.3], [2.66, 5.34, 2.99], [4.43, 9.85, 5.07], [9.59, 2.13, 3.78], [7.99, 2.49, 10.23], [10.26, 8.65, 10.64], [5.19, 9.58, 1.09], [5.02, 8.16, 3.31], [0.82, 0.99, 7.68]], "Zr": [[7.85, 4.25, 2.0], [6.58, 6.84, 8.2], [3.45, 4.06, 9.56], [10.19, 2.87, 6.33], [1.2, 9.28, 8.61], [9.44, 7.09, 2.01], [2.37, 1.3, 9.64], [9.84, 6.59, 8.71], [3.58, 8.04, 6.72], [1.39, 6.39, 0.24], [10.12, 10.51, 5.79], [9.82, 10.36, 2.36], [4.05, 7.73, 9.7], [6.35, 7.01, 0.93], [6.8, 8.41, 5.32], [2.98, 10.29, 2.83]]}}, "density": {"method": "The volume that VASP's r²SCAN gave after the learned potential's quench.", "known_error": "Against 31 measured amorphous metals it was 3% high on average, and its root-mean-square error in a change was 9%.", "g_per_cm3": 7.17}}